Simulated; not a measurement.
{"formula": "MgRhZn2", "space_group": "P4/mmm", "property": "electric field gradients and quadrupole couplings", "method": {"name": "r²SCAN", "program": "dft", "known_error": "In our tests on 74 crystals, 83 quadrupole couplings of various elements lay typically 10% from the measured ones, and within 25% four times in five, though small ones can be far off."}, "notes": ["The gradients are for atoms at rest. Vzz is the tensor's principal value of largest size. A coupling is the size of eQVzz/h, for the isotope's tabulated quadrupole moment Q (Stone, IAEA, INDC(NDS)-0833, 2021)."], "caution": "Some of these results are doubtful; see the notes after them.", "values": {"sites": {"Mg": {"Vzz_1e21_V_per_m2": 1.2, "asymmetry": 0.0, "isotope": "25Mg", "quadrupole_coupling_size_MHz": 5.77, "highest_NQR_line_MHz": 1.73}, "Rh": {"Vzz_1e21_V_per_m2": null}, "Zn": {"Vzz_1e21_V_per_m2": 3.78, "asymmetry": 0.22, "Vzz_axis": "at right angles to c", "isotope": "67Zn", "quadrupole_coupling_size_MHz": 11.2, "highest_NQR_line_MHz": 3.32}}}, "structure": {"cell": {"a": 3.837, "c": 3.898}, "sites": [["Mg", "1a", 0, 0, 0], ["Rh", "1c", 0.5, 0.5, 0], ["Zn", "2e", 0, 0.5, 0.5]], "relaxed_in": "r²SCAN", "starting_structure": "a calculated one from the Alexandria database"}, "ground_state": {"method": "r²SCAN", "program": "dft", "energy_above_hull_meV_per_atom": 55, "magnetic_order": "none"}, "notes_on_the_results": {"notes": ["In 10²¹ V/m², Vzz comes out as +0.04 (asymmetry 0.00) at Rh. That isn't given as a value, since it changes much with the k-points.", "At Mg, a coarser mesh of k-points may change the gradient by up to a quarter, or by 0.04 × 10²¹ V/m² where it is small.", "The remaining notes are on the crystal's structure and ground state.", "Another structure of this formula, one from Alexandria in space group I4/mmm, lies 37 meV per atom below the crystal."]}, "run_times": {"this_property": ["r²SCAN single point with electric field gradients (4 atoms, 17,100 k-points): 25 s on 16 vCPUs (Intel Xeon).", "r²SCAN single point with electric field gradients (4 atoms, 6,750 k-points): 38 s on 4 vCPUs (Intel Xeon).", "Together these used 9.2 vCPU-minutes."]}}